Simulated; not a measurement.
{"formula": "Ca4LuO(BO3)3", "space_group": "Cm", "property": "piezoelectric response", "method": {"name": "r²SCAN, from the Berry phases and stresses of strained cells, the Born charges and the vibrations at Γ, at 0 K", "program": "dft", "known_error": "In our tests of r²SCAN on three crystals like wurtzite, d₃₃ was 2 to 20% from the measured one, and a soft crystal's coefficients, or those whose electrons' and atoms' parts largely cancel, can be much further off."}, "notes": ["The coefficients are the independent ones of one domain, in Voigt's notation, with x along a and y in the plane of a and b. e is for a held strain, and d for a free crystal. Both change sign in the inverted crystal.", "The remaining notes are on the crystal's structure and ground state.", "The gap in r²SCAN is typically 20 to 30% too narrow, by our tests."], "values": {"largest_longitudinal_e_C_per_m2": 0.78, "largest_longitudinal_d_pC_per_N": 6.1, "largest_shear_d_pC_per_N": 10.8, "size_of_hydrostatic_d_pC_per_N": 2.2, "largest_longitudinal_g_mV_m_per_N": 60.1, "largest_thickness_coupling_k2_percent": 3.2, "largest_shear_thickness_coupling_k2_percent": 5.7, "largest_clamped_film_e31f_C_per_m2": 0.81, "largest_harvesting_figure_GPa": 6.6, "e_C_per_m2": {"e11": 0.17, "e12": 0.47, "e13": -0.22, "e15": 0.19, "e24": 0.22, "e26": 0.57, "e31": 0.31, "e32": 0.57, "e33": -0.19, "e35": -0.16}, "d_pC_per_N": {"d11": 0.9, "d12": 3.2, "d13": -3.2, "d15": 4.0, "d24": 6.0, "d26": 9.0, "d31": 2.0, "d32": 3.6, "d33": -3.6, "d35": -3.7}, "elastic_constants_GPa": {"C11": 189, "C12": 74.8, "C13": 85.1, "C22": 194, "C23": 72.7, "C33": 170, "C44": 26.5, "C55": 47.8, "C66": 59.2, "C15": 8.6, "C25": 2.9, "C35": 4.4, "C46": 6.5}}, "structure": {"cell": {"a": 8.043, "b": 15.949, "c": 3.487, "beta": 101.05}, "sites": [["Ca", "4b", 0, 0.1116, 0], ["Ca", "4b", 0.1177, 0.3172, 0.3208], ["Lu", "2a", 0.3632, 0, 0.6772], ["B", "2a", 0.7293, 0, 0.3715], ["B", "4b", 0.306, 0.1935, 0.752], ["O", "2a", 0.1943, 0, 0.1], ["O", "2a", 0.5545, 0, 0.2754], ["O", "4b", 0.146, 0.1745, 0.5559], ["O", "4b", 0.3158, 0.4253, 0.4194], ["O", "4b", 0.3318, 0.2677, 0.9531], ["O", "4b", 0.4395, 0.1386, 0.7441]], "relaxed_in": "r²SCAN", "starting_structure": "a calculated one from the Open Quantum Materials Database"}, "ground_state": {"method": "r²SCAN", "program": "dft", "energy_above_hull_meV_per_atom": 7, "magnetic_order": "none"}, "notes_on_the_results": {"notes": ["The longitudinal e is largest in size along (x, y, z) = (0.56, 0.78, 0.27), at +0.78 C/m². Of that, −0.24 comes from the electrons with the atoms held, and +1.02 from the atoms' shifts.", "A plate's most nearly longitudinal thickness vibration has a coupling k² of up to 3.2%, with the plate's normal along (x, y, z) = (0.56, 0.78, 0.29). Along it, the static permittivity with the cell held is 10.8, and the stiffness against stretching is 193 GPa. A shear thickness vibration's k² is up to 5.7%, with the normal along b. Its motion is along (x, y, z) = (0.98, 0.00, 0.21), with an e of 0.60 C/m² in size and a stiffness at zero field of 60.4 GPa. The static permittivity along that normal is 11.3.", "In a film that its substrate holds in the plane, the transverse coefficient e₃₁,f, which is the charge on its faces for a stretch in the plane, is up to 0.81 C/m² in size, with the film's normal along (x, y, z) = (0.43, 0.00, 0.90). With that normal, e₃₁,f is +0.81 C/m² for a stretch along (x, y, z) = (0.00, 1.00, 0.00), against +0.38 for one across that. Of the +0.81, −0.29 comes from the electrons with the atoms held, and +1.10 from the atoms' shifts. The harvesting figure e₃₁,f²/ε is up to 6.6 GPa, with the normal along (x, y, z) = (0.41, 0.00, 0.91), where the film's relative permittivity is 11.1.", "In size, the largest longitudinal d is 6.1 pC/N, along (x, y, z) = (0.54, 0.80, 0.27). The largest voltage coefficient g of a plate with electrodes on its faces, which is d over the free crystal's permittivity, both along its normal, is 60.1 mV m/N, along (x, y, z) = (0.58, 0.78, 0.25). The largest shear coefficient of any cut is 10.8 pC/N in size, with the field along b, and the shear in a plane that contains the field. The hydrostatic coefficient, which is the polarisation that an equal pressure on all sides gives, is 2.2 pC/N in size."]}, "run_times": {"this_property": ["r²SCAN DFPT Γ-point phonons, permittivity and Born charges with their ground state (18 atoms, 48 k-points, further k-points of its own for the field's response): 45 s on 16 vCPUs (AMD EPYC).", "r²SCAN single point with Berry-phase polarisation, 9 runs (18 atoms, 63 k-points): 17 to 25 s each on 4 vCPUs (AMD EPYC), summing to 3.1 min.", "Together these used 25 vCPU-minutes."]}}